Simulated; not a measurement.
{"material": "amorphous Ga₁O₁.₀₉N₀.₂₇ on GaN", "family": "amorphous insulators on GaN and silicon carbide", "design": {"channel": "GaN", "host": "Ga", "guest": null, "share": 0.3, "nitrogen": 0.2}, "what": "one periodic stack of amorphous Ga₁O₁.₀₉N₀.₂₇ and GaN(0001), with two interfaces", "formula": "Ga177H18N137O69", "method": "Quenched from the melt with the learned potential PET-MAD, and partly relaxed in r²SCAN with the channel's inner planes held. The barriers use this stack's line-up, HSE06 edges for the channel, and dielectric-dependent PBE0 edges for the vibrating glass. The channel is two mirrored halves, whose backs are capped with hydrogen and face each other across a gap.", "check_against_measurements": {"summary": "Barriers for holes were compared with 18 photoemission values from three groups, mostly of simple oxides on GaN. A change of insulator within one group's values was 0.63 eV off, against 1.03 eV for predicting no change, but among the metal oxides alone it was hardly better than predicting no change. Barriers for electrons failed the same check (1.6 eV off, no better than no change), and oxynitrides, the interface's own dipole and the other properties are unchecked.", "properties": {"barrier for holes": {"bar": "missed, with an error in a change of 0.63 eV, where 0.5 was allowed and predicting no change gives 1.03", "least_change_taken_as_resolved": "0.65 eV"}}, "failed": {"barrier for electrons": "an error in a change of 1.63 eV, against a bar of 0.50 and 1.60 for predicting no change"}}, "known_limit": "Against 12 measured cases on GaN and SiC, ten of this method's conduction edges were within about 0.8 eV, as often high as low. MgO's was about 3 eV too low, and that of an oxide of Al and Ti 1.5 eV too high. So a change in the barrier for electrons between insulators was no better than predicting none.", "caveats": ["By our own rule, a cell is partly crystallised if its cations' strongest Bragg peak is over half a perfect crystal's. Glassy ones have 0.15 to 0.4 of it, and some lie between.", "The hybrid's gaps of these glasses can miss those of real films by about 2 eV either way. Silica's is 9.9 eV against a measured 8.9 (Afanas'ev and Stesmans, 2000), and MgO's barriers on GaN are 2.3 eV for holes and 0.1 for electrons, against a measured 1.2 and 2.8 (Supardan and colleagues, 2019)."], "against_photoemission": "This very pair wasn't compared. In the check's Ga₂O₃ on GaN, the insulator's conduction edge over the channel's valence edge is 0.38 eV below one group's measured value, and the barrier for holes is within 0.1 eV of one group's measured value. Nitrogen moves the valence edge, and this design may miss by another amount.", "quench_ps": 13.8, "partly_crystallised": false, "strongest_bragg_peak_of_the_cations": 0.194, "barriers_ev": {"electrons": 0.244, "holes": 0.236}, "r2scan_gap_at_one_k_point_ev": 1.668, "largest_force_left_ev_angstrom": 0.144, "structure_from_learned_potential": {"lattice_angstrom": [[9.567, 5.524, 0.0], [-9.567, 5.524, 0.0], [0.0, 0.0, 47.848]], "sites_fractional": [["Ga", 0.0017, 0.4986, 0.584], ["Ga", 0.1694, 0.8307, 0.5893], ["Ga", 0.0002, 0.9987, 0.5869], ["Ga", 0.1648, 0.3333, 0.586], ["Ga", 0.3385, 0.6682, 0.5861], ["Ga", 0.3293, 0.1613, 0.5873], ["Ga", 0.5021, 0.4963, 0.5864], ["Ga", 0.668, 0.8331, 0.5839], ["Ga", 0.503, 0.0019, 0.5842], ["Ga", 0.671, 0.3306, 0.5866], ["Ga", 0.8311, 0.6655, 0.5884], ["Ga", 0.8346, 0.1655, 0.5859], ["N", 0.1712, 0.6677, 0.5735], ["N", 0.3301, 0.9961, 0.573], ["N", 0.1662, 0.1656, 0.5736], ["N", 0.3356, 0.4994, 0.5739], ["N", 0.5014, 0.8337, 0.5719], ["N", 0.4994, 0.3281, 0.5741], ["N", 0.6672, 0.6633, 0.5725], ["N", 0.8361, 0.0002, 0.5726], ["N", 0.6701, 0.1665, 0.5719], ["N", 0.8335, 0.5016, 0.573], ["N", 0.0018, 0.8309, 0.5748], ["N", 0.9996, 0.332, 0.5717], ["Ga", 0.1677, 0.6678, 0.5324], ["Ga", 0.332, 0.9991, 0.5324], ["Ga", 0.1667, 0.1663, 0.5325], ["Ga", 0.3337, 0.5, 0.5324], ["Ga", 0.5, 0.8333, 0.5315], ["Ga", 0.4998, 0.3322, 0.5327], ["Ga", 0.6672, 0.6657, 0.532], ["Ga", 0.8343, 0.0006, 0.5319], ["Ga", 0.6675, 0.1671, 0.5317], ["Ga", 0.8328, 0.5006, 0.5323], ["Ga", 0.0003, 0.8325, 0.5332], ["Ga", 0.9998, 0.3329, 0.5316], ["N", 0.0, 0.5, 0.5187], ["N", 0.1667, 0.8333, 0.5187], ["N", 0.0, 0.0, 0.5187], ["N", 0.1667, 0.3333, 0.5187], ["N", 0.3333, 0.6667, 0.5187], ["N", 0.3333, 0.1667, 0.5187], ["N", 0.5, 0.5, 0.5187], ["N", 0.6667, 0.8333, 0.5187], ["N", 0.5, 0.0, 0.5187], ["N", 0.6667, 0.3333, 0.5187], ["N", 0.8333, 0.6667, 0.5187], ["N", 0.8333, 0.1667, 0.5187], ["Ga", 0.0, 0.5, 0.4778], ["Ga", 0.1667, 0.8333, 0.4778], ["Ga", 0.0, 0.0, 0.4778], ["Ga", 0.1667, 0.3333, 0.4778], ["Ga", 0.3333, 0.6667, 0.4778], ["Ga", 0.3333, 0.1667, 0.4778], ["Ga", 0.5, 0.5, 0.4778], ["Ga", 0.6667, 0.8333, 0.4778], ["Ga", 0.5, 0.0, 0.4778], ["Ga", 0.6667, 0.3333, 0.4778], ["Ga", 0.8333, 0.6667, 0.4778], ["Ga", 0.8333, 0.1667, 0.4778], ["N", 0.1667, 0.6667, 0.4645], ["N", 0.3333, 1.0, 0.4645], ["N", 0.1667, 0.1667, 0.4645], ["N", 0.3333, 0.5, 0.4645], ["N", 0.5, 0.8333, 0.4645], ["N", 0.5, 0.3333, 0.4645], ["N", 0.6667, 0.6667, 0.4645], ["N", 0.8333, 1.0, 0.4645], ["N", 0.6667, 0.1667, 0.4645], ["N", 0.8333, 0.5, 0.4645], ["N", 0.0, 0.8333, 0.4645], ["N", 1.0, 0.3333, 0.4645], ["Ga", 0.1667, 0.6667, 0.4236], ["Ga", 0.3333, 1.0, 0.4236], ["Ga", 0.1667, 0.1667, 0.4236], ["Ga", 0.3333, 0.5, 0.4236], ["Ga", 0.5, 0.8333, 0.4236], ["Ga", 0.5, 0.3333, 0.4236], ["Ga", 0.6667, 0.6667, 0.4236], ["Ga", 0.8333, 1.0, 0.4236], ["Ga", 0.6667, 0.1667, 0.4236], ["Ga", 0.8333, 0.5, 0.4236], ["Ga", 0.0, 0.8333, 0.4236], ["Ga", 1.0, 0.3333, 0.4236], ["N", 0.0, 0.5, 0.4102], ["N", 0.1667, 0.8333, 0.4102], ["N", 0.0, 0.0, 0.4102], ["N", 0.1667, 0.3333, 0.4102], ["N", 0.3333, 0.6667, 0.4102], ["N", 0.3333, 0.1667, 0.4102], ["N", 0.5, 0.5, 0.4102], ["N", 0.6667, 0.8333, 0.4102], ["N", 0.5, 0.0, 0.4102], ["N", 0.6667, 0.3333, 0.4102], ["N", 0.8333, 0.6667, 0.4102], ["N", 0.8333, 0.1667, 0.4102], ["Ga", 0.0, 0.5, 0.3693], ["Ga", 0.1667, 0.8333, 0.3693], ["Ga", 0.0, 0.0, 0.3693], ["Ga", 0.1667, 0.3333, 0.3693], ["Ga", 0.3333, 0.6667, 0.3693], ["Ga", 0.3333, 0.1667, 0.3693], ["Ga", 0.5, 0.5, 0.3693], ["Ga", 0.6667, 0.8333, 0.3693], ["Ga", 0.5, 0.0, 0.3693], ["Ga", 0.6667, 0.3333, 0.3693], ["Ga", 0.8333, 0.6667, 0.3693], ["Ga", 0.8333, 0.1667, 0.3693], ["N", 0.1667, 0.6667, 0.3559], ["N", 0.3333, 1.0, 0.3559], ["N", 0.1667, 0.1667, 0.3559], ["N", 0.3333, 0.5, 0.3559], ["N", 0.5, 0.8333, 0.3559], ["N", 0.5, 0.3333, 0.3559], ["N", 0.6667, 0.6667, 0.3559], ["N", 0.8333, 1.0, 0.3559], ["N", 0.6667, 0.1667, 0.3559], ["N", 0.8333, 0.5, 0.3559], ["N", 0.0, 0.8333, 0.3559], ["N", 1.0, 0.3333, 0.3559], ["H", 0.3333, 1.0, 0.3346], ["H", 0.1667, 0.1667, 0.3346], ["H", 0.3333, 0.5, 0.3346], ["H", 0.5, 0.8333, 0.3346], ["H", 0.6667, 0.6667, 0.3346], ["H", 0.6667, 0.1667, 0.3346], ["H", 0.8333, 0.5, 0.3346], ["H", 0.0, 0.8333, 0.3346], ["H", 1.0, 0.3333, 0.3346], ["Ga", 0.0006, 0.4976, 0.0014], ["Ga", 0.1669, 0.8271, 0.9989], ["Ga", 0.0057, 0.9998, 0.9983], ["Ga", 0.1695, 0.3313, 0.9996], ["Ga", 0.3368, 0.6648, 0.0014], ["Ga", 0.3353, 0.164, 0.999], ["Ga", 0.5042, 0.5012, 0.0], ["Ga", 0.6721, 0.8331, 0.001], ["Ga", 0.5032, 0.9983, 0.0003], ["Ga", 0.6701, 0.332, 0.0042], ["Ga", 0.8346, 0.663, 0.0011], ["Ga", 0.8338, 0.1659, 0.9993], ["N", 0.1699, 0.6648, 0.0134], ["N", 0.3334, 0.9964, 0.0122], ["N", 0.171, 0.1659, 0.0129], ["N", 0.3352, 0.4977, 0.0135], ["N", 0.5036, 0.8324, 0.0135], ["N", 0.4986, 0.3311, 0.0136], ["N", 0.6692, 0.6658, 0.0141], ["N", 0.8387, 0.0, 0.0135], ["N", 0.6671, 0.1622, 0.0143], ["N", 0.8367, 0.4999, 0.0154], ["N", 0.0033, 0.8317, 0.0124], ["N", 0.0026, 0.3311, 0.0128], ["Ga", 0.1671, 0.6669, 0.0543], ["Ga", 0.3332, 0.9997, 0.0537], ["Ga", 0.167, 0.1663, 0.0538], ["Ga", 0.3334, 0.4993, 0.0543], ["Ga", 0.5008, 0.8335, 0.0544], ["Ga", 0.4987, 0.3329, 0.0544], ["Ga", 0.6668, 0.6665, 0.0546], ["Ga", 0.8346, 0.0003, 0.054], ["Ga", 0.667, 0.1652, 0.0548], ["Ga", 0.8342, 0.5007, 0.0553], ["Ga", 0.0008, 0.8338, 0.0537], ["Ga", 0.0003, 0.3326, 0.054], ["N", 0.0, 0.5, 0.0677], ["N", 0.1667, 0.8333, 0.0677], ["N", 0.0, 0.0, 0.0677], ["N", 0.1667, 0.3333, 0.0677], ["N", 0.3333, 0.6667, 0.0677], ["N", 0.3333, 0.1667, 0.0677], ["N", 0.5, 0.5, 0.0677], ["N", 0.6667, 0.8333, 0.0677], ["N", 0.5, 0.0, 0.0677], ["N", 0.6667, 0.3333, 0.0677], ["N", 0.8333, 0.6667, 0.0677], ["N", 0.8333, 0.1667, 0.0677], ["Ga", 0.0, 0.5, 0.1086], ["Ga", 0.1667, 0.8333, 0.1086], ["Ga", 0.0, 0.0, 0.1086], ["Ga", 0.1667, 0.3333, 0.1086], ["Ga", 0.3333, 0.6667, 0.1086], ["Ga", 0.3333, 0.1667, 0.1086], ["Ga", 0.5, 0.5, 0.1086], ["Ga", 0.6667, 0.8333, 0.1086], ["Ga", 0.5, 0.0, 0.1086], ["Ga", 0.6667, 0.3333, 0.1086], ["Ga", 0.8333, 0.6667, 0.1086], ["Ga", 0.8333, 0.1667, 0.1086], ["N", 0.1667, 0.6667, 0.1219], ["N", 0.3333, 1.0, 0.1219], ["N", 0.1667, 0.1667, 0.1219], ["N", 0.3333, 0.5, 0.1219], ["N", 0.5, 0.8333, 0.1219], ["N", 0.5, 0.3333, 0.1219], ["N", 0.6667, 0.6667, 0.1219], ["N", 0.8333, 1.0, 0.1219], ["N", 0.6667, 0.1667, 0.1219], ["N", 0.8333, 0.5, 0.1219], ["N", 0.0, 0.8333, 0.1219], ["N", 1.0, 0.3333, 0.1219], ["Ga", 0.1667, 0.6667, 0.1628], ["Ga", 0.3333, 1.0, 0.1628], ["Ga", 0.1667, 0.1667, 0.1628], ["Ga", 0.3333, 0.5, 0.1628], ["Ga", 0.5, 0.8333, 0.1628], ["Ga", 0.5, 0.3333, 0.1628], ["Ga", 0.6667, 0.6667, 0.1628], ["Ga", 0.8333, 1.0, 0.1628], ["Ga", 0.6667, 0.1667, 0.1628], ["Ga", 0.8333, 0.5, 0.1628], ["Ga", 0.0, 0.8333, 0.1628], ["Ga", 1.0, 0.3333, 0.1628], ["N", 0.0, 0.5, 0.1762], ["N", 0.1667, 0.8333, 0.1762], ["N", 0.0, 0.0, 0.1762], ["N", 0.1667, 0.3333, 0.1762], ["N", 0.3333, 0.6667, 0.1762], ["N", 0.3333, 0.1667, 0.1762], ["N", 0.5, 0.5, 0.1762], ["N", 0.6667, 0.8333, 0.1762], ["N", 0.5, 0.0, 0.1762], ["N", 0.6667, 0.3333, 0.1762], ["N", 0.8333, 0.6667, 0.1762], ["N", 0.8333, 0.1667, 0.1762], ["Ga", 0.0, 0.5, 0.2171], ["Ga", 0.1667, 0.8333, 0.2171], ["Ga", 0.0, 0.0, 0.2171], ["Ga", 0.1667, 0.3333, 0.2171], ["Ga", 0.3333, 0.6667, 0.2171], ["Ga", 0.3333, 0.1667, 0.2171], ["Ga", 0.5, 0.5, 0.2171], ["Ga", 0.6667, 0.8333, 0.2171], ["Ga", 0.5, 0.0, 0.2171], ["Ga", 0.6667, 0.3333, 0.2171], ["Ga", 0.8333, 0.6667, 0.2171], ["Ga", 0.8333, 0.1667, 0.2171], ["N", 0.1667, 0.6667, 0.2305], ["N", 0.3333, 1.0, 0.2305], ["N", 0.1667, 0.1667, 0.2305], ["N", 0.3333, 0.5, 0.2305], ["N", 0.5, 0.8333, 0.2305], ["N", 0.5, 0.3333, 0.2305], ["N", 0.6667, 0.6667, 0.2305], ["N", 0.8333, 1.0, 0.2305], ["N", 0.6667, 0.1667, 0.2305], ["N", 0.8333, 0.5, 0.2305], ["N", 0.0, 0.8333, 0.2305], ["N", 1.0, 0.3333, 0.2305], ["H", 0.3333, 1.0, 0.2518], ["H", 0.1667, 0.1667, 0.2518], ["H", 0.3333, 0.5, 0.2518], ["H", 0.5, 0.8333, 0.2518], ["H", 0.6667, 0.6667, 0.2518], ["H", 0.6667, 0.1667, 0.2518], ["H", 0.8333, 0.5, 0.2518], ["H", 0.0, 0.8333, 0.2518], ["H", 1.0, 0.3333, 0.2518], ["O", 0.4241, 0.2662, 0.8166], ["Ga", 0.4182, 0.3433, 0.7826], ["Ga", 0.8559, 0.55, 0.8425], ["Ga", 0.2006, 0.9865, 0.6505], ["O", 0.011, 0.9813, 0.8129], ["O", 0.6772, 0.0609, 0.7646], ["Ga", 0.1837, 0.3731, 0.8893], ["Ga", 0.5299, 0.7065, 0.7428], ["Ga", 0.17, 0.1415, 0.7003], ["O", 0.1364, 0.2224, 0.6701], ["O", 0.8812, 0.5065, 0.6675], ["O", 0.0426, 0.6002, 0.8528], ["O", 0.0788, 0.2061, 0.7251], ["O", 0.9862, 0.9912, 0.6263], ["Ga", 0.6251, 0.3676, 0.8839], ["Ga", 0.2146, 0.71, 0.8355], ["Ga", 0.0234, 0.4584, 0.7619], ["N", 0.6783, 0.8344, 0.96], ["O", 0.4799, 0.968, 0.9609], ["Ga", 0.0481, 0.8711, 0.8338], ["Ga", 0.1704, 0.1662, 0.9433], ["O", 0.8277, 0.3353, 0.7688], ["Ga", 0.3742, 0.8538, 0.642], ["O", 0.6256, 0.6166, 0.7452], ["O", 0.2638, 0.5904, 0.8207], ["O", 0.6078, 0.1165, 0.8112], ["O", 0.1825, 0.8183, 0.9591], ["O", 0.6697, 0.3372, 0.9664], ["Ga", 0.8166, 0.7128, 0.7436], ["Ga", 0.5816, 0.9063, 0.8505], ["O", 0.6397, 0.4048, 0.9206], ["Ga", 0.5002, 0.1746, 0.6416], ["Ga", 0.8176, 0.8301, 0.6435], ["Ga", 0.5259, 0.9476, 0.7871], ["O", 0.7072, 0.7008, 0.9068], ["Ga", 0.6832, 0.6728, 0.9451], ["Ga", 0.1731, 0.3985, 0.6574], ["O", 0.372, 0.6917, 0.6256], ["N", 0.1795, 0.6003, 0.9068], ["O", 0.2744, 0.5534, 0.6766], ["O", 0.9849, 0.5099, 0.9636], ["O", 0.6119, 0.7584, 0.8619], ["O", 0.8843, 0.7335, 0.8519], ["O", 0.8039, 0.4269, 0.8733], ["Ga", 0.4181, 0.9468, 0.6993], ["N", 0.2163, 0.3069, 0.8529], ["O", 0.6722, 0.9243, 0.8157], ["Ga", 0.9949, 0.5045, 0.8876], ["O", 0.9989, 0.501, 0.6227], ["N", 0.6778, 0.3244, 0.6266], ["O", 0.6329, 0.7048, 0.6702], ["Ga", 0.5297, 0.6189, 0.8887], ["Ga", 0.9816, 0.2831, 0.707], ["Ga", 0.5222, 0.274, 0.7057], ["Ga", 0.3415, 0.0912, 0.7493], ["O", 0.5165, 0.5064, 0.626], ["O", 0.9228, 0.6836, 0.7136], ["Ga", 0.3476, 0.5047, 0.9454], ["O", 0.3711, 0.9688, 0.778], ["Ga", 0.6568, 0.8718, 0.6848], ["Ga", 0.1008, 0.8369, 0.7106], ["O", 0.181, 0.9902, 0.8615], ["Ga", 0.7985, 0.8179, 0.8731], ["O", 0.3596, 0.4879, 0.9068], ["Ga", 0.7922, 0.1945, 0.7957], ["O", 0.5005, 0.0123, 0.6224], ["O", 0.1997, 0.3394, 0.9601], ["O", 0.6263, 0.8721, 0.7226], ["N", 0.11, 0.9647, 0.6845], ["O", 0.844, 0.177, 0.6247], ["O", 0.3542, 0.6624, 0.962], ["Ga", 0.9675, 0.1358, 0.6462], ["O", 0.8144, 0.1475, 0.9614], ["O", 0.5553, 0.3279, 0.7645], ["N", 0.4941, 0.0995, 0.724], ["O", 0.3358, 0.9391, 0.9076], ["O", 0.2543, 0.1839, 0.7701], ["O", 0.1693, 0.204, 0.9055], ["Ga", 0.8586, 0.1546, 0.8662], ["N", 0.0115, 0.017, 0.9586], ["N", 0.0308, 0.4661, 0.7212], ["N", 0.5111, 0.5047, 0.9592], ["O", 0.9369, 0.5848, 0.917], ["Ga", 0.6856, 0.1925, 0.7368], ["O", 0.5423, 0.3341, 0.6694], ["O", 0.8834, 0.8988, 0.7411], ["Ga", 0.7327, 0.4498, 0.7791], ["O", 0.3243, 0.1407, 0.6264], ["Ga", 0.9928, 0.6506, 0.6407], ["O", 0.9671, 0.3065, 0.6685], ["Ga", 0.812, 0.4832, 0.9448], ["O", 0.1639, 0.9156, 0.746], ["Ga", 0.3325, 0.7668, 0.8943], ["Ga", 0.8447, 0.009, 0.9518], ["Ga", 0.5789, 0.2497, 0.8273], ["Ga", 0.3643, 0.015, 0.8704], ["O", 0.1346, 0.3195, 0.6234], ["Ga", 0.3044, 0.587, 0.7787], ["Ga", 0.206, 0.3985, 0.8181], ["O", 0.3833, 0.4754, 0.7966], ["Ga", 0.8886, 0.5052, 0.7062], ["Ga", 0.5153, 0.6649, 0.64], ["N", 0.4841, 0.2079, 0.8651], ["N", 0.3764, 0.8508, 0.8568], ["Ga", 0.1043, 0.6474, 0.9379], ["O", 0.9948, 0.3269, 0.8848], ["N", 0.8288, 0.6655, 0.6305], ["O", 0.6682, 0.8202, 0.6219], ["N", 0.341, 0.1594, 0.9564], ["Ga", 0.8548, 0.3424, 0.6415], ["O", 0.8147, 0.6418, 0.9624], ["O", 0.3425, 0.2197, 0.7183], ["Ga", 0.799, 0.0022, 0.7434], ["O", 0.832, 0.9746, 0.6684], ["Ga", 0.8683, 0.0123, 0.8133], ["O", 0.898, 0.1931, 0.8267], ["O", 0.5424, 0.474, 0.8694], ["N", 0.1747, 0.8155, 0.6317], ["O", 0.1393, 0.7991, 0.8135], ["O", 0.4904, 0.8674, 0.6743], ["O", 0.1611, 0.6432, 0.7702], ["Ga", 0.5128, 0.3339, 0.9492], ["Ga", 0.1073, 0.1073, 0.8699], ["N", 0.7358, 0.4218, 0.8174], ["O", 0.8692, 0.6195, 0.7683], ["Ga", 0.2253, 0.5998, 0.7102], ["Ga", 0.1041, 0.2147, 0.7642], ["O", 0.3394, 0.5876, 0.737], ["O", 0.4711, 0.7655, 0.7759], ["O", 0.243, 0.781, 0.7058], ["O", 0.3832, 0.0244, 0.6669], ["Ga", 0.3335, 0.9865, 0.9442], ["Ga", 0.5134, 0.8297, 0.9465], ["Ga", 0.1879, 0.8189, 0.7753], ["N", 0.1266, 0.3837, 0.7807], ["Ga", 0.3961, 0.3196, 0.8512], ["O", 0.8093, 0.1466, 0.7189], ["O", 0.9126, 0.1052, 0.7765], ["N", 0.913, 0.0126, 0.87], ["Ga", 0.6649, 0.4796, 0.6438], ["O", 0.6725, 0.0624, 0.8725], ["O", 0.7156, 0.3591, 0.7176], ["O", 0.4902, 0.7766, 0.9102]]}, "structure_after_r2scan": {"lattice_angstrom": [[9.567, 5.524, 0.0], [-9.567, 5.524, 0.0], [0.0, 0.0, 47.848]], "sites_fractional": [["Ga", 0.0012, 0.5001, 0.5846], ["Ga", 0.169, 0.8333, 0.5897], ["Ga", 0.9986, 0.0013, 0.5873], ["Ga", 0.1662, 0.3378, 0.5861], ["Ga", 0.3374, 0.6691, 0.5862], ["Ga", 0.3284, 0.1629, 0.5874], ["Ga", 0.502, 0.4983, 0.5862], ["Ga", 0.6672, 0.8346, 0.5837], ["Ga", 0.502, 0.0032, 0.5849], ["Ga", 0.6699, 0.332, 0.5867], ["Ga", 0.8307, 0.6679, 0.5885], ["Ga", 0.8347, 0.1677, 0.5858], ["N", 0.1703, 0.6694, 0.5738], ["N", 0.3297, 0.9978, 0.5732], ["N", 0.1653, 0.1679, 0.5739], ["N", 0.337, 0.5024, 0.5733], ["N", 0.5005, 0.8356, 0.572], ["N", 0.4986, 0.3294, 0.574], ["N", 0.6673, 0.6652, 0.5723], ["N", 0.835, 0.0019, 0.5724], ["N", 0.669, 0.1676, 0.5721], ["N", 0.833, 0.5033, 0.5731], ["N", 0.0017, 0.8337, 0.575], ["N", 0.9993, 0.3343, 0.5716], ["Ga", 0.1676, 0.668, 0.5326], ["Ga", 0.3319, 0.9992, 0.5326], ["Ga", 0.1665, 0.1666, 0.5327], ["Ga", 0.3339, 0.5004, 0.5323], ["Ga", 0.4999, 0.8337, 0.5317], ["Ga", 0.4997, 0.3324, 0.5327], ["Ga", 0.6673, 0.6659, 0.532], ["Ga", 0.8342, 0.0009, 0.5319], ["Ga", 0.6673, 0.1671, 0.5319], ["Ga", 0.8328, 0.5008, 0.5324], ["Ga", 0.0004, 0.833, 0.5334], ["Ga", 0.9998, 0.3333, 0.5317], ["N", 0.0, 0.5, 0.5187], ["N", 0.1667, 0.8333, 0.5187], ["N", 0.0, 0.0, 0.5187], ["N", 0.1667, 0.3333, 0.5187], ["N", 0.3333, 0.6667, 0.5187], ["N", 0.3333, 0.1667, 0.5187], ["N", 0.5, 0.5, 0.5187], ["N", 0.6667, 0.8333, 0.5187], ["N", 0.5, 0.0, 0.5187], ["N", 0.6667, 0.3333, 0.5187], ["N", 0.8333, 0.6667, 0.5187], ["N", 0.8333, 0.1667, 0.5187], ["Ga", 0.0, 0.5, 0.4778], ["Ga", 0.1667, 0.8333, 0.4778], ["Ga", 0.0, 0.0, 0.4778], ["Ga", 0.1667, 0.3333, 0.4778], ["Ga", 0.3333, 0.6667, 0.4778], ["Ga", 0.3333, 0.1667, 0.4778], ["Ga", 0.5, 0.5, 0.4778], ["Ga", 0.6667, 0.8333, 0.4778], ["Ga", 0.5, 0.0, 0.4778], ["Ga", 0.6667, 0.3333, 0.4778], ["Ga", 0.8333, 0.6667, 0.4778], ["Ga", 0.8333, 0.1667, 0.4778], ["N", 0.1667, 0.6667, 0.4645], ["N", 0.3333, 1.0, 0.4645], ["N", 0.1667, 0.1667, 0.4645], ["N", 0.3333, 0.5, 0.4645], ["N", 0.5, 0.8333, 0.4645], ["N", 0.5, 0.3333, 0.4645], ["N", 0.6667, 0.6667, 0.4645], ["N", 0.8333, 1.0, 0.4645], ["N", 0.6667, 0.1667, 0.4645], ["N", 0.8333, 0.5, 0.4645], ["N", 0.0, 0.8333, 0.4645], ["N", 1.0, 0.3333, 0.4645], ["Ga", 0.1667, 0.6667, 0.4236], ["Ga", 0.3333, 1.0, 0.4236], ["Ga", 0.1667, 0.1667, 0.4236], ["Ga", 0.3333, 0.5, 0.4236], ["Ga", 0.5, 0.8333, 0.4236], ["Ga", 0.5, 0.3333, 0.4236], ["Ga", 0.6667, 0.6667, 0.4236], ["Ga", 0.8333, 1.0, 0.4236], ["Ga", 0.6667, 0.1667, 0.4236], ["Ga", 0.8333, 0.5, 0.4236], ["Ga", 0.0, 0.8333, 0.4236], ["Ga", 1.0, 0.3333, 0.4236], ["N", 0.0, 0.5, 0.4102], ["N", 0.1667, 0.8333, 0.4102], ["N", 0.0, 0.0, 0.4102], ["N", 0.1667, 0.3333, 0.4102], ["N", 0.3333, 0.6667, 0.4102], ["N", 0.3333, 0.1667, 0.4102], ["N", 0.5, 0.5, 0.4102], ["N", 0.6667, 0.8333, 0.4102], ["N", 0.5, 0.0, 0.4102], ["N", 0.6667, 0.3333, 0.4102], ["N", 0.8333, 0.6667, 0.4102], ["N", 0.8333, 0.1667, 0.4102], ["Ga", 0.0, 0.5, 0.3693], ["Ga", 0.1667, 0.8333, 0.3693], ["Ga", 0.0, 0.0, 0.3693], ["Ga", 0.1667, 0.3333, 0.3693], ["Ga", 0.3333, 0.6667, 0.3693], ["Ga", 0.3333, 0.1667, 0.3693], ["Ga", 0.5, 0.5, 0.3693], ["Ga", 0.6667, 0.8333, 0.3693], ["Ga", 0.5, 0.0, 0.3693], ["Ga", 0.6667, 0.3333, 0.3693], ["Ga", 0.8333, 0.6667, 0.3693], ["Ga", 0.8333, 0.1667, 0.3693], ["N", 0.1667, 0.6667, 0.3559], ["N", 0.3333, 1.0, 0.3559], ["N", 0.1667, 0.1667, 0.3559], ["N", 0.3333, 0.5, 0.3559], ["N", 0.5, 0.8333, 0.3559], ["N", 0.5, 0.3333, 0.3559], ["N", 0.6667, 0.6667, 0.3559], ["N", 0.8333, 1.0, 0.3559], ["N", 0.6667, 0.1667, 0.3559], ["N", 0.8333, 0.5, 0.3559], ["N", 0.0, 0.8333, 0.3559], ["N", 1.0, 0.3333, 0.3559], ["H", 0.3333, 1.0, 0.3346], ["H", 0.1667, 0.1667, 0.3346], ["H", 0.3333, 0.5, 0.3346], ["H", 0.5, 0.8333, 0.3346], ["H", 0.6667, 0.6667, 0.3346], ["H", 0.6667, 0.1667, 0.3346], ["H", 0.8333, 0.5, 0.3346], ["H", 0.0, 0.8333, 0.3346], ["H", 1.0, 0.3333, 0.3346], ["Ga", 0.9972, 0.4975, 0.0008], ["Ga", 0.1632, 0.8264, 0.9987], ["Ga", 0.0012, 0.0009, 0.9972], ["Ga", 0.1665, 0.3325, 0.0001], ["Ga", 0.334, 0.666, 0.0013], ["Ga", 0.3305, 0.1647, 0.9987], ["Ga", 0.5016, 0.5026, 0.0005], ["Ga", 0.6702, 0.8361, 0.9999], ["Ga", 0.4998, 0.9996, 1.0], ["Ga", 0.6676, 0.3321, 0.0037], ["Ga", 0.8315, 0.6645, 0.0009], ["Ga", 0.8315, 0.1648, 0.9978], ["N", 0.1666, 0.6645, 0.0133], ["N", 0.3301, 0.9972, 0.0121], ["N", 0.167, 0.1659, 0.0129], ["N", 0.3329, 0.4993, 0.0138], ["N", 0.5012, 0.8339, 0.0133], ["N", 0.4962, 0.3314, 0.0136], ["N", 0.6669, 0.6685, 0.014], ["N", 0.836, 0.0006, 0.0132], ["N", 0.6656, 0.1628, 0.0137], ["N", 0.8339, 0.5008, 0.015], ["N", 0.0007, 0.8329, 0.0121], ["N", 0.9988, 0.3311, 0.0126], ["Ga", 0.1666, 0.6667, 0.0542], ["Ga", 0.3328, 0.9998, 0.0536], ["Ga", 0.1664, 0.1661, 0.0537], ["Ga", 0.3331, 0.4996, 0.0544], ["Ga", 0.5008, 0.8337, 0.0542], ["Ga", 0.4984, 0.3328, 0.0543], ["Ga", 0.6668, 0.6673, 0.0545], ["Ga", 0.8343, 0.0004, 0.0536], ["Ga", 0.667, 0.1653, 0.0544], ["Ga", 0.8339, 0.5009, 0.0551], ["Ga", 0.0004, 0.8341, 0.0535], ["Ga", 0.9995, 0.3324, 0.0538], ["N", 0.0, 0.5, 0.0677], ["N", 0.1667, 0.8333, 0.0677], ["N", 0.0, 0.0, 0.0677], ["N", 0.1667, 0.3333, 0.0677], ["N", 0.3333, 0.6667, 0.0677], ["N", 0.3333, 0.1667, 0.0677], ["N", 0.5, 0.5, 0.0677], ["N", 0.6667, 0.8333, 0.0677], ["N", 0.5, 0.0, 0.0677], ["N", 0.6667, 0.3333, 0.0677], ["N", 0.8333, 0.6667, 0.0677], ["N", 0.8333, 0.1667, 0.0677], ["Ga", 0.0, 0.5, 0.1086], ["Ga", 0.1667, 0.8333, 0.1086], ["Ga", 0.0, 0.0, 0.1086], ["Ga", 0.1667, 0.3333, 0.1086], ["Ga", 0.3333, 0.6667, 0.1086], ["Ga", 0.3333, 0.1667, 0.1086], ["Ga", 0.5, 0.5, 0.1086], ["Ga", 0.6667, 0.8333, 0.1086], ["Ga", 0.5, 0.0, 0.1086], ["Ga", 0.6667, 0.3333, 0.1086], ["Ga", 0.8333, 0.6667, 0.1086], ["Ga", 0.8333, 0.1667, 0.1086], ["N", 0.1667, 0.6667, 0.1219], ["N", 0.3333, 1.0, 0.1219], ["N", 0.1667, 0.1667, 0.1219], ["N", 0.3333, 0.5, 0.1219], ["N", 0.5, 0.8333, 0.1219], ["N", 0.5, 0.3333, 0.1219], ["N", 0.6667, 0.6667, 0.1219], ["N", 0.8333, 1.0, 0.1219], ["N", 0.6667, 0.1667, 0.1219], ["N", 0.8333, 0.5, 0.1219], ["N", 0.0, 0.8333, 0.1219], ["N", 1.0, 0.3333, 0.1219], ["Ga", 0.1667, 0.6667, 0.1628], ["Ga", 0.3333, 1.0, 0.1628], ["Ga", 0.1667, 0.1667, 0.1628], ["Ga", 0.3333, 0.5, 0.1628], ["Ga", 0.5, 0.8333, 0.1628], ["Ga", 0.5, 0.3333, 0.1628], ["Ga", 0.6667, 0.6667, 0.1628], ["Ga", 0.8333, 1.0, 0.1628], ["Ga", 0.6667, 0.1667, 0.1628], ["Ga", 0.8333, 0.5, 0.1628], ["Ga", 0.0, 0.8333, 0.1628], ["Ga", 1.0, 0.3333, 0.1628], ["N", 0.0, 0.5, 0.1762], ["N", 0.1667, 0.8333, 0.1762], ["N", 0.0, 0.0, 0.1762], ["N", 0.1667, 0.3333, 0.1762], ["N", 0.3333, 0.6667, 0.1762], ["N", 0.3333, 0.1667, 0.1762], ["N", 0.5, 0.5, 0.1762], ["N", 0.6667, 0.8333, 0.1762], ["N", 0.5, 0.0, 0.1762], ["N", 0.6667, 0.3333, 0.1762], ["N", 0.8333, 0.6667, 0.1762], ["N", 0.8333, 0.1667, 0.1762], ["Ga", 0.0, 0.5, 0.2171], ["Ga", 0.1667, 0.8333, 0.2171], ["Ga", 0.0, 0.0, 0.2171], ["Ga", 0.1667, 0.3333, 0.2171], ["Ga", 0.3333, 0.6667, 0.2171], ["Ga", 0.3333, 0.1667, 0.2171], ["Ga", 0.5, 0.5, 0.2171], ["Ga", 0.6667, 0.8333, 0.2171], ["Ga", 0.5, 0.0, 0.2171], ["Ga", 0.6667, 0.3333, 0.2171], ["Ga", 0.8333, 0.6667, 0.2171], ["Ga", 0.8333, 0.1667, 0.2171], ["N", 0.1667, 0.6667, 0.2305], ["N", 0.3333, 1.0, 0.2305], ["N", 0.1667, 0.1667, 0.2305], ["N", 0.3333, 0.5, 0.2305], ["N", 0.5, 0.8333, 0.2305], ["N", 0.5, 0.3333, 0.2305], ["N", 0.6667, 0.6667, 0.2305], ["N", 0.8333, 1.0, 0.2305], ["N", 0.6667, 0.1667, 0.2305], ["N", 0.8333, 0.5, 0.2305], ["N", 0.0, 0.8333, 0.2305], ["N", 1.0, 0.3333, 0.2305], ["H", 0.3333, 1.0, 0.2518], ["H", 0.1667, 0.1667, 0.2518], ["H", 0.3333, 0.5, 0.2518], ["H", 0.5, 0.8333, 0.2518], ["H", 0.6667, 0.6667, 0.2518], ["H", 0.6667, 0.1667, 0.2518], ["H", 0.8333, 0.5, 0.2518], ["H", 0.0, 0.8333, 0.2518], ["H", 1.0, 0.3333, 0.2518], ["O", 0.3958, 0.2905, 0.8186], ["Ga", 0.3948, 0.3604, 0.7832], ["Ga", 0.8309, 0.5699, 0.8432], ["Ga", 0.2014, 0.9912, 0.6517], ["O", 0.9782, 0.0278, 0.8291], ["O", 0.669, 0.069, 0.7652], ["Ga", 0.1647, 0.4024, 0.8919], ["Ga", 0.507, 0.7174, 0.7439], ["Ga", 0.1534, 0.1438, 0.7001], ["O", 0.1271, 0.2223, 0.6684], ["O", 0.8727, 0.5115, 0.6682], ["O", 0.0173, 0.6166, 0.8526], ["O", 0.0692, 0.2178, 0.7245], ["O", 0.9768, 0.9942, 0.6262], ["Ga", 0.6013, 0.3816, 0.8842], ["Ga", 0.1894, 0.7285, 0.8355], ["Ga", 0.0052, 0.464, 0.7626], ["N", 0.6725, 0.8381, 0.9588], ["O", 0.4723, 0.9715, 0.9607], ["Ga", 0.0266, 0.8952, 0.8352], ["Ga", 0.1616, 0.1729, 0.9425], ["O", 0.8091, 0.3542, 0.7709], ["Ga", 0.3687, 0.8523, 0.6427], ["O", 0.6023, 0.6265, 0.7441], ["O", 0.2335, 0.6044, 0.8207], ["O", 0.5816, 0.1401, 0.8113], ["O", 0.1759, 0.8155, 0.959], ["O", 0.6644, 0.3378, 0.9658], ["Ga", 0.7934, 0.723, 0.7421], ["Ga", 0.557, 0.9206, 0.8512], ["O", 0.6303, 0.4141, 0.9209], ["Ga", 0.4968, 0.1781, 0.6423], ["Ga", 0.8127, 0.8316, 0.644], ["Ga", 0.5202, 0.9674, 0.7883], ["O", 0.6908, 0.7066, 0.9067], ["Ga", 0.6736, 0.6734, 0.945], ["Ga", 0.1617, 0.4012, 0.6581], ["O", 0.3705, 0.6935, 0.6255], ["N", 0.1641, 0.5973, 0.9035], ["O", 0.2514, 0.557, 0.6776], ["O", 0.9781, 0.5085, 0.963], ["O", 0.5952, 0.7772, 0.8625], ["O", 0.8583, 0.7518, 0.8514], ["O", 0.7803, 0.4452, 0.8732], ["Ga", 0.4138, 0.9509, 0.7009], ["N", 0.1889, 0.3288, 0.8549], ["O", 0.6466, 0.9429, 0.8165], ["Ga", 0.9704, 0.5134, 0.8865], ["O", 0.9908, 0.5044, 0.6231], ["N", 0.6741, 0.3264, 0.6267], ["O", 0.6242, 0.7042, 0.6705], ["Ga", 0.5146, 0.6349, 0.8891], ["Ga", 0.9665, 0.2916, 0.708], ["Ga", 0.5085, 0.2759, 0.7056], ["Ga", 0.3289, 0.1019, 0.7495], ["O", 0.5175, 0.5093, 0.6255], ["O", 0.9092, 0.6877, 0.7155], ["Ga", 0.3438, 0.5054, 0.9465], ["O", 0.3569, 0.9789, 0.7786], ["Ga", 0.6452, 0.8677, 0.6862], ["Ga", 0.0875, 0.8427, 0.7112], ["O", 0.1554, 0.0066, 0.8637], ["Ga", 0.7801, 0.8386, 0.8755], ["O", 0.353, 0.5016, 0.9081], ["Ga", 0.7718, 0.2778, 0.8085], ["O", 0.4937, 0.0126, 0.623], ["O", 0.1942, 0.3435, 0.961], ["O", 0.5954, 0.8797, 0.7224], ["N", 0.0971, 0.9668, 0.6841], ["O", 0.8442, 0.182, 0.6244], ["O", 0.348, 0.6642, 0.9619], ["Ga", 0.953, 0.1315, 0.6478], ["O", 0.8137, 0.1481, 0.96], ["O", 0.5347, 0.3452, 0.7666], ["N", 0.4824, 0.1073, 0.7252], ["O", 0.3115, 0.941, 0.908], ["O", 0.2406, 0.1961, 0.77], ["O", 0.159, 0.2287, 0.9062], ["Ga", 0.8308, 0.1634, 0.8717], ["N", 0.0067, 0.0185, 0.9576], ["N", 0.0131, 0.4725, 0.7221], ["N", 0.5058, 0.5059, 0.96], ["O", 0.9303, 0.5947, 0.9174], ["Ga", 0.6723, 0.2003, 0.7395], ["O", 0.539, 0.3384, 0.6694], ["O", 0.8484, 0.9001, 0.7316], ["Ga", 0.7121, 0.4677, 0.7789], ["O", 0.3219, 0.1424, 0.6263], ["Ga", 0.9894, 0.6552, 0.6415], ["O", 0.9552, 0.3067, 0.6691], ["Ga", 0.8043, 0.487, 0.9446], ["O", 0.148, 0.9275, 0.7463], ["Ga", 0.3156, 0.7764, 0.8936], ["Ga", 0.8421, 0.0113, 0.947], ["Ga", 0.5371, 0.2589, 0.8287], ["Ga", 0.3354, 0.0259, 0.8719], ["O", 0.1433, 0.3463, 0.6228], ["Ga", 0.2853, 0.6042, 0.7799], ["Ga", 0.1811, 0.4129, 0.8191], ["O", 0.3595, 0.4928, 0.797], ["Ga", 0.8714, 0.5093, 0.707], ["Ga", 0.5128, 0.6653, 0.6395], ["N", 0.4527, 0.2209, 0.8667], ["N", 0.3522, 0.8653, 0.8568], ["Ga", 0.0975, 0.6442, 0.9374], ["O", 0.9655, 0.3379, 0.887], ["N", 0.8267, 0.6694, 0.6304], ["O", 0.6648, 0.8194, 0.6216], ["N", 0.3329, 0.1624, 0.9563], ["Ga", 0.8493, 0.3449, 0.6418], ["O", 0.8069, 0.644, 0.9623], ["O", 0.3279, 0.2233, 0.7174], ["Ga", 0.7787, 0.0094, 0.7435], ["O", 0.8174, 0.973, 0.6685], ["Ga", 0.842, 0.0502, 0.8112], ["O", 0.8718, 0.2174, 0.8297], ["O", 0.5245, 0.4901, 0.8689], ["N", 0.1726, 0.8194, 0.6322], ["O", 0.1159, 0.8242, 0.8137], ["O", 0.4801, 0.869, 0.6745], ["O", 0.1367, 0.6528, 0.7713], ["Ga", 0.506, 0.3352, 0.9496], ["Ga", 0.0738, 0.1236, 0.8712], ["N", 0.7211, 0.4228, 0.818], ["O", 0.8396, 0.6455, 0.7715], ["Ga", 0.2062, 0.6057, 0.7111], ["Ga", 0.0878, 0.2222, 0.7641], ["O", 0.3168, 0.5943, 0.7386], ["O", 0.4526, 0.7799, 0.7764], ["O", 0.2313, 0.7892, 0.7066], ["O", 0.3811, 0.0345, 0.6685], ["Ga", 0.3227, 0.9883, 0.9448], ["Ga", 0.5058, 0.8333, 0.9462], ["Ga", 0.1732, 0.8328, 0.7759], ["N", 0.099, 0.384, 0.7817], ["Ga", 0.3642, 0.3342, 0.8542], ["O", 0.7942, 0.157, 0.7195], ["O", 0.9091, 0.0806, 0.7751], ["N", 0.8852, 0.0303, 0.8852], ["Ga", 0.6652, 0.4832, 0.6443], ["O", 0.6432, 0.0815, 0.8718], ["O", 0.6997, 0.3675, 0.7195], ["O", 0.4745, 0.7897, 0.9096]]}, "definitions": "The barrier for holes is the channel's valence edge less the insulator's, and that for electrons is the insulator's conduction edge less the channel's. By our own rule, the glass's valence edge passes over one filled level for every 20 anions, which in oxides usually puts it 0.2 to 0.7 eV under the highest, and with nitrogen can put it further. Its conduction edge passes over up to as many empty levels that are spread over fewer than ten atoms.", "run_times": ["r²SCAN and HSE06 on the channel's crystal (4 atoms): 11 s on 16 vCPUs (Intel Xeon).", "melt, quench and vibrations of the glass with PET-MAD, 6 runs (130 atoms): 6,587 to 6,992 s each on 4 vCPUs (AMD EPYC).", "r²SCAN relaxation of the glass in the DFT code, 6 runs (130 atoms): 190 to 612 s each on 16 vCPUs (AMD EPYC, Intel Xeon).", "levels of the glass in the DFT code, once with HSE06 and twice with dielectric-dependent PBE0, 6 runs (130 atoms): 542 to 1,882 s each on 16 vCPUs (AMD EPYC, Intel Xeon).", "melt and quench of the insulator on the channel with PET-MAD, 10 runs (311 atoms): 1,259 to 1,841 s each on 16 vCPUs (AMD EPYC).", "r²SCAN relaxation of the stack in the DFT code, 10 runs (401 atoms): 357 to 1,162 s each on 16 vCPUs (Intel Xeon)."]}